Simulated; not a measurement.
{"formula": "CuFeS2", "space_group": "I-42d", "property": "relaxed structure and ground state", "method": {"name": "PBE0", "program": "dft", "in_general": "The crystal is relaxed with density functional theory in a plane-wave PAW code, using PBE0, a hybrid functional with a quarter of exact exchange, with spin. DFT starts from a learned potential's guess (PET-MAD or PET-OMat) where that lies near the starting structure, and from the starting structure too where the guess goes far. A few collinear magnetic orders are tried wherever a moment survives, and the relaxation keeps the starting symmetry unless such an order lowers it. All this is at 0 K, for perfectly ordered crystals, without zero-point energy, spin–orbit coupling, a Hubbard U or long-range dispersion forces. Here r²SCAN relaxes each crystal first and searches its magnetic orders. PBE0 then relaxes it again on a coarser k-mesh, and its energy is corrected to the usual mesh by the change that r²SCAN shows between the two. In HSE06, where we tested it, that leaves an error of about 2 meV per atom in an insulator, and up to 20 in a metal. Where both functionals give a crystal no moments and a gap of over 0.15 eV, and r²SCAN shows that the coarser mesh displaces its structure, that is corrected in the same way."}, "caution": "Some of these results are doubtful; see the notes after them.", "values": {"volume_Å3_per_atom": 18.62, "density_g_per_cm3": 4.09, "formation_energy_eV_per_atom": -0.59, "band_gap_eV": 2.3, "least_direct_gap_eV": 2.42, "magnetic_order": "antiferromagnetic", "net_spin_moment_μB_per_formula_unit": 0.0, "largest_atomic_spin_moment_μB": 3.7}, "structure": {"cell": {"a": 5.325, "c": 10.508}, "sites": [["Cu", "4a", 0, 0, 0], ["Fe", "4b", 0, 0, 0.5], ["S", "8d", 0.2579, 0.25, 0.125]], "relaxed_in": "PBE0", "starting_structure": "a measured one from the Crystallography Open Database", "before_relaxation": {"space_group": "I-42d", "cell": {"a": 5.289, "c": 10.422}, "sites": [["Cu", "4a", 0, 0, 0], ["Fe", "4b", 0, 0, 0.5], ["S", "8d", 0.2574, 0.25, 0.125]]}}, "measured": ["Measured at an unlisted temperature: a = 5.289 Å and c = 10.422 Å (Elliot, Acta Crystallographica B, 2010; COD 2104742). The relaxed volume is 2.2% larger. In the measured cell, the relaxed fractional coordinates put every atom within 0.01 Å of its measured place."], "notes_on_the_results": {"notes": ["Relaxed CuFeS₂: space group I-42d, 8 atoms in the primitive cell, 18.62 Å³ per atom, 4.09 g/cm³", "Neighbours: Cu has 4 S at 2.32 Å [CuS₄ tetrahedron]. Fe has 4 S at 2.27 Å [FeS₄ tetrahedron]. S has 2 Fe at 2.27 Å and 2 Cu at 2.32 Å. The shortest Cu–Cu distance is 3.74 Å, Cu–Fe 3.74 Å and Fe–Fe 3.74 Å.", "Formation energy: −0.590 eV per atom, from fcc Cu (space group Fm-3m), ferromagnetic bcc Fe (space group Im-3m) and orthorhombic S₈ (space group Fddd).", "Magnetism: antiferromagnetic, with no net moment. Spins are opposed in all of the Fe–Fe pairs at 3.74 Å and in none at 5.33 Å. The spins form alternating (001) layers, 2.6 Å apart. The moments within atomic spheres, whose radii are about 0.4 of each atom's shortest bond and so grow with it, are Fe ±3.70 μB. r²SCAN searched the magnetic orders from 11 collinear starts, and its best with opposed spins was then relaxed in PBE0, as were parallel spins. In PBE0 it lies 333 meV per Fe below them. In r²SCAN itself, the best order with opposed spins lies 392 meV per Fe below parallel spins.", "r²SCAN had relaxed the crystal to 18.00 Å³ per atom.", "In our tests HSE06 gave gaps of over 1 eV to several magnetic chalcogenides of V to Ni that may really be metals. So this one's gap may be false too, and its energy and structure are less sure than usual.", "Band gap (PBE0): 2.30 eV, indirect, from the zone-boundary point k = (0.5, 0.5, 0) to the zone-boundary point k = (0, 0, 1). The least direct gap is 2.42 eV, at the zone-boundary point k = (0.5, 0.5, 0). On this structure r²SCAN's gap is 0.50 eV, and its least direct gap is 0.74 eV. Here k is in the reciprocal axes of the conventional cell."], "on_the_method": {"caveats": ["In our tests HSE06 gave gaps of over 1 eV to several magnetic chalcogenides of V to Ni that may really be metals. So this one's gap may be false too, and its energy and structure are less sure than usual."]}}, "run_times": {"this_calculation": ["r²SCAN single point, 18 runs (8 atoms): from 5 s (245 k-points, light settings) to 79 s (245 k-points, spin-polarised) on 4 vCPUs, summing to 7.4 min.", "r²SCAN single point, 4 runs (16 atoms, 128 k-points, spin-polarised, light settings): 22 to 98 s each on 16 vCPUs, summing to 4.0 min.", "r²SCAN relaxation, 4 runs (spin-polarised): from 33 s (8 atoms, 147 k-points, 5 steps) to 1.8 min (16 atoms, 60 k-points, 6 steps) on 16 vCPUs (AMD EPYC), summing to 4.4 min.", "PBE0 single point, 5 runs (8 atoms, 75 k-points, spin-polarised): 44 s to 14 min each on 16 vCPUs, summing to 20 min.", "PBEsol+U single point, 3 runs (8 atoms, 16 k-points, spin-polarised): 3 to 7 s each on 4 vCPUs, summing to 14 s.", "PBEsol+U search for the lowest filling of the orbitals (8 atoms, 16 k-points, spin-polarised, light settings): 17 s on 4 vCPUs (AMD EPYC).", "PBE0 relaxation, 2 runs (8 atoms, 75 k-points, spin-polarised, 5 steps): 6.9 to 7.4 min each on 16 vCPUs (AMD EPYC).", "r²SCAN single point with band energies (8 atoms, 245 k-points, bands at 127 k-points, spin-polarised): 42 s on 16 vCPUs (Intel Xeon).", "r²SCAN single point with band energies (8 atoms, 245 k-points, bands at 8 k-points, spin-polarised): 35 s on 4 vCPUs (AMD EPYC).", "PBE0 single point with band energies (8 atoms, 75 k-points, bands at 6 k-points, spin-polarised): 4.7 min on 16 vCPUs (Intel Xeon).", "Together these used 13 vCPU-hours."]}}